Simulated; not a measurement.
{"formula": "CaCu2Si8O20", "space_group": "P-42_1c", "property": "orbital make-up of the electronic states", "method": {"name": "r²SCAN, with Löwdin's projections of the states", "program": "our DFT code", "known_error": "In our tests on 61 crystals, our DFT code and VASP agreed within 0.05 eV on a centre and 1 point on a share nine times in ten, but another choice of orbitals often changes a share by 10 to 60% of itself, and typically moves a centre by 0.1 eV, or by 0.3 for an early metal's d and 0.7 for a metal's p."}, "notes": ["Our DFT code projects the states on free atoms' orbitals, made orthogonal by Löwdin's method, and our own script averages over energy, so counts and shares are approximate.", "A shell's centre is the mean energy of the middle 80% of its filled states, over all its element's atoms, and its marks are the means around their 10% and 90% points. Its count includes its share of the bonds, so a formally empty shell has one too.", "What a shell has below the lowest energy that is counted, as in the 2s bands of N, O and F, is left out, so its count can be short.", "Energies are from the valence-band top, and states are counted down to −12 eV. A shell may have gaps between its marks, so its centre is a mean and needn't be a level. Weight in a distant band can pull a mark far out, and the centre too.", "The shares of the highest filled and the lowest empty state are means over any states that are degenerate with them. Those within 0.3 eV can differ, since a flatter band nearby can outweigh that state.", "The rest of the states lies in shells that aren't named, such as most elements' outer s, or in no orbital, as between the atoms. Most metals' empty p shells aren't projected on, so their neighbours' counts and shares take in part of that weight.", "The empty d shell of Ca is projected on for the shares, and not for the counts.", "The d shell of Ca is wide enough to take in part of the neighbours' states, so its weight in the filled states can be too high.", "The remaining notes are on the crystal's structure and ground state.", "In our tests on oxides and fluorides of Cu or Ag that is beyond divalent, the gap in r²SCAN was typically 45 to 65% narrower than HSE06's, which may itself be too wide."], "structure": {"cell": {"a": 7.217, "c": 15.182}, "sites": [["Ca", "2a", 0, 0, 0], ["Cu", "4d", 0, 0.5, 0.0872], ["Si", "8e", 0.1846, 0.2572, 0.3534], ["Si", "8e", 0.1825, 0.7448, 0.8531], ["O", "8e", 0.0338, 0.7345, 0.3742], ["O", "8e", 0.0384, 0.2263, 0.8759], ["O", "8e", 0.1005, 0.2687, 0.0817], ["O", "8e", 0.098, 0.7283, 0.5866], ["O", "8e", 0.2119, 0.2247, 0.2487]], "relaxed_in": "r²SCAN", "starting_structure": "a calculated one from the Materials Project"}, "values": {"filled_shells": {"Cu 3d": {"electrons_per_atom": 9.0, "centre_eV": -2.6, "lower_mark_eV": -5.0, "upper_mark_eV": -0.7}, "Si 3p": {"electrons_per_atom": 0.9, "centre_eV": -4.9, "lower_mark_eV": -7.4, "upper_mark_eV": -1.8}, "O 2p": {"electrons_per_atom": 5.2, "centre_eV": -2.98, "lower_mark_eV": -7.0, "upper_mark_eV": -0.5}}, "shares_within_0.3_eV_of_the_valence_band_top_percent": {"O 2p": 82, "Cu 3d": 14, "Si 3p": 2, "the rest": 3}, "shares_within_0.3_eV_of_the_conduction_band_bottom_percent": {"O 2p": 50, "Cu 3d": 40, "Si 3p": 2, "Ca 3d": 1, "the rest": 8}, "shares_of_the_highest_filled_state_percent": {"O 2p": 77, "Cu 3d": 20, "Si 3p": 1, "the rest": 2}, "shares_of_the_lowest_empty_state_percent": {"O 2p": 50, "Cu 3d": 40, "Si 3p": 1, "Ca 3d": 1, "the rest": 9}}, "ground_state": {"method": "r²SCAN", "program": "our DFT code", "energy_above_hull_meV_per_atom": 71, "magnetic_order": "none"}, "run_times": {"this_property": ["Our DFT code, r²SCAN single point with density of states, 2 runs (62 atoms, 48 k-points, 256-point k-mesh for the density of states): 2.1 to 6.7 min each on 16 vCPUs.", "Of these, the runs added for the analysis of the shells (methods run: r²SCAN) used 33 vCPU-minutes.", "Of these, the runs added for the analysis of the band edges (methods run: r²SCAN) used 1.8 vCPU-hours.", "A calculation may also rest on runs that weren't added for it."]}}